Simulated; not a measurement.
{"formula": "MnRuAs", "space_group": "P-62m", "property": "optical response and colour of a metal", "method": {"name": "r²SCAN", "program": "dft", "known_error": "In our tests on 21 metals, its reflectance near 633 nm missed the measured one by 4 percentage points in the median, but by 19 to 28 in copper, TiN and AuAl₂, and in an earlier test by 38 in VN."}, "notes": ["The spectrum is that of independent particles, without local fields or spin–orbit coupling. The free electrons' damping isn't calculated, but taken as 0.1 eV. The transitions between bands are smeared by 0.1 eV, and their lifetimes, which would smooth peaks and dips, are left out.", "A reflectance is a flat surface's at normal incidence, and the colour is that of its mirror reflection in daylight. They and ε are means over polarisations. The film is free-standing and has that mean ε, and the sunlight is AM1.5G. The sphere is far smaller than the wavelength, and a value for a range is a mean over photon energy.", "These are the figures of the magnetic order that is given, and can change much with that order. The plasma energy and colour can be far off if the moments are false.", "The lowest plasmon is taken as the first energy at which ε₁ rises through zero with an ε₂ under 2, or under 5 if that zero is sharp. The strongest peak of energy loss can lie far higher. Over 8 eV ε₁ often grazes zero, so the plasmon can be many eV wide, and another zero could have counted. Its energy hasn't been tested against measurement.", "The remaining notes are on the crystal's structure and ground state.", "r²SCAN can give a metal moments that are too large, or that the real one lacks, and can choose the wrong order.", "r²SCAN's large moments on Mn made several metals' volumes over 5% too large in our tests."], "caution": "The crystal's structure or ground state is in some doubt; see the notes after the results.", "structure": {"cell": {"a": 6.517, "c": 3.611}, "sites": [["Mn", "3f", 0.4032, 0, 0], ["Ru", "3g", 0.743, 0, 0.5], ["As", "1a", 0, 0, 0], ["As", "2d", "1/3", "2/3", 0.5]], "relaxed_in": "r²SCAN", "starting_structure": "a measured one from the Crystallography Open Database"}, "values": {"unscreened_plasma_energy_of_free_electrons_eV": 2.9, "least_unscreened_plasma_energy_over_polarisations_eV": 2.1, "polarisation_of_plasmon_and_onset": "along c", "lowest_plasmon_eV": 21.6, "interband_onset_eV": null, "reflectance_percent": {"450 nm": 54, "550 nm": 49, "633 nm": 49, "650 nm": 49}, "permittivity_at_633_nm": {"ε1": 11, "ε2": 21}, "interband_ε2": {"0.5 eV": 11, "0.75 eV": 29, "1 eV": 23, "1.25 eV": 19, "1.5 eV": 21, "2 eV": 20, "3 eV": 20, "5 eV": 8.6}, "colour_CIELAB": {"L*": 76, "a*": 1, "b*": -4, "C*": 4}, "sunlight_absorbed_by_an_opaque_piece_percent": 48, "daylight_through_a_10_nm_film_percent": 20, "width_of_hyperbolic_range_eV": 0.07, "absorption_of_a_small_sphere_in_water_um2_per_um3": {"400 to 700 nm": 9.9, "700 to 1350 nm": 4.2}, "mean_interband_ε2_from_800_to_2500_nm": 22}, "ground_state": {"method": "r²SCAN", "program": "dft", "energy_above_hull_meV_per_atom": 0, "magnetic_order": "ferromagnetic"}, "notes_on_the_results": {"notes": ["The free electrons' plasma energy is 2.90 eV (2.1 across c and 4.1 along c). The plasmon is given for light polarised along c, where the crystal conducts best. That polarisation's ε₁ first rises through zero at 0.99 eV, but with an ε₂ of 18 that is too damped to count as a plasmon. The lowest zero that is sharp, or has little loss, is the plasmon at 21.60 eV.", "Up to 8 eV, the mean ε₂ of the transitions between bands has local peaks of 29 at 0.8 eV and 24 at 2.7 eV. For light polarised along c, the ε₂ of the transitions between bands is already over 1 at 0.3 eV, the lowest energy that is looked at, so no onset is given. A clear window, in which it stays under 1 just above the plasmon, is looked for only where the plasmon lies under 5 eV.", "At 633 nm, depending on the polarisation, it reflects 51% across c and 44% along c, a contrast of 7 points.", "The absorption of a small sphere of it in water has no strong, clear peak between 0.5 and 5 eV, but rises to 46 μm² per μm³ by 5 eV. The sphere's plasmon needs ε₁ near −3.5 and a small ε₂.", "From 0.37 eV to 0.44 eV the crystal is hyperbolic: ε₁ is negative for one polarisation and positive for another, and in both larger in size than ε₂. The loss matters least at 0.40 eV, where ε is 17 + 10i across c and −52 + 32i along c. Its lower end is set by the positive ε₁, where ε is 9.7 + 12i across c. Its upper end is set by the negative ε₁, where ε is −28 + 30i along c.", "The remaining notes are on the crystal's structure and ground state.", "Learned potentials relaxed some other structures of this formula and put them higher, and DFT didn't calculate them, so one may still be lower."]}, "run_times": {"this_property": ["r²SCAN single point with independent-particle optics (9 atoms, 896 k-points, 71 empty bands, spin-polarised): 49 min on 4 vCPUs (AMD EPYC)."]}}